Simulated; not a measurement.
{"formula": "Ca2Cu3ZnSi4", "space_group": "P-4m2", "property": "Bader charges", "method": {"name": "r²SCAN, with Bader's analysis of the density", "program": "our DFT code", "known_error": "In our tests on over 100 crystals, our DFT code's and VASP's mean charges of an element differed by 0.01 e in the median, and by about 0.3 e at most, in perchlorates, where our DFT code's match a calculation with all the electrons."}, "notes": ["Sites are numbered by element in the order of the structure's list, and are given only where an element's atoms differ by 0.05 e or more.", "A Bader charge is not an oxidation state: in a salt it's usually smaller, and in an alloy it also counts how the atoms share the space.", "Our own script averages the atoms' charges, and gives any maximum of the density on a bond between two like atoms of a non-metal or metalloid to those atoms.", "Electrons between the atoms, as in an electride, count as an atom's unless the density has a maximum there."], "structure": {"cell": {"a": 3.964, "c": 10.352}, "sites": [["Ca", "2g", 0, 0.5, 0.2507], ["Cu", "1a", 0, 0, 0], ["Cu", "2g", 0, 0.5, 0.6323], ["Zn", "1b", 0.5, 0.5, 0], ["Si", "1c", 0.5, 0.5, 0.5], ["Si", "1d", 0, 0, 0.5], ["Si", "2g", 0, 0.5, 0.8609]], "relaxed_in": "r²SCAN", "starting_structure": "a calculated one from the Alexandria database"}, "values": {"mean_charges_e": {"Ca": 1.38, "Cu": -0.45, "Zn": 0.03, "Si": -0.36}, "charges_of_unlike_sites_e": {"Cu1": -0.25, "Cu2": -0.55, "Si1": -0.1, "Si2": -0.11, "Si3": -0.61}, "mean_basin_volumes_Å3": {"Ca": 12.9, "Cu": 15.6, "Zn": 14.7, "Si": 18.8}}, "ground_state": {"method": "r²SCAN", "program": "our DFT code", "energy_above_hull_meV_per_atom": 50, "magnetic_order": "none"}, "run_times": {"this_property": ["Our DFT code, r²SCAN single point with Bader charges (10 atoms, 588 k-points): 40 s on 4 vCPUs (AMD EPYC)."]}}